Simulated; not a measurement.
{"formula": "CsBa2SnS4Cl", "space_group": "I4/mcm", "property": "refractive index and optical absorption", "method": {"name": "r²SCAN+rVV10 by independent particles, moved to HSE06's gap, without excitons, local fields, phonons or spin–orbit coupling", "program": "dft", "known_error": "In our tests on 54 crystals with direct gaps over 1.2 eV, it missed the refractive index measured below the gap by 3% on average, while Abbe numbers were about a quarter too high, and absorption near the edge was often only half the measured."}, "notes": ["The onsets share the error of HSE06's gap. In our tests on 150 semiconductors to which it gave 1 to 4 eV, HSE06 missed the measured gap by 0.3 eV on average, and was up to about 1 eV too narrow in ionic ones.", "Coordinates of k are in the reciprocal axes of the conventional cell.", "The remaining notes are on the crystal's structure and ground state.", "The gap in r²SCAN+rVV10 is typically 20 to 30% too narrow, by our tests."], "structure": {"cell": {"a": 8.719, "c": 14.182}, "sites": [["Cs", "4a", 0, 0, 0.25], ["Ba", "8h", 0.1607, 0.6607, 0], ["Sn", "4b", 0, 0.5, 0.25], ["S", "16l", 0.1448, 0.6448, 0.3616], ["Cl", "4c", 0, 0, 0]], "relaxed_in": "r²SCAN+rVV10", "starting_structure": "a calculated one from the Open Quantum Materials Database"}, "values": {"refractive_index_at_long_wavelengths": 2.09, "electronic_permittivity": 4.39, "refractive_index_at_589_nm": 2.17, "refractive_index_at_589_nm_by_polarisation": {"across c": 2.14, "along c": 2.25}, "birefringence_at_long_wavelengths": 0.09, "birefringence_at_589_nm": 0.109, "abbe_number": 19, "onset_of_direct_absorption_at_1_per_μm_eV": 3.91, "onset_above_band_gap_eV": 0.54, "onset_of_direct_absorption_at_10_per_μm_eV": 4.16, "direct_absorption_at_589_nm_per_μm": 0, "efficiency_of_an_ideal_solar_cell_0.5_μm_thick_by_direct_absorption_percent": 0.1}, "ground_state": {"method": "r²SCAN+rVV10", "program": "dft", "energy_above_hull_meV_per_atom": 0, "magnetic_order": "none"}, "notes_on_the_results": {"notes": ["Every transition is moved up by 0.66 eV, which makes the least direct gap 3.44 eV, as in HSE06. The band gap in HSE06 is 3.37 eV, and without phonons nothing is absorbed between the two.", "The transition across r²SCAN+rVV10's least direct gap, at the zone-boundary point k = (0, 0, 1), is forbidden or nearly so: its Kane energy 2|p|²/m is under 0.01 eV. The first transition at that point whose mean Kane energy is 1 eV or more lies 1.71 eV higher.", "Direct absorption that is under 1 per μm, but can still matter in a thick piece, begins at the least direct gap of 3.44 eV.", "The polarisations' onsets lie close together: their spread, from where one reaches 1 per μm to where all do, is 0.05 eV.", "Up to 10 eV, the mean ε₂, smoothed, has peaks of 3.3 at 4.5 eV and 7.6 at 6.8 eV."]}, "run_times": {"this_property": ["HSE06 single point with band energies (18 atoms, 16 k-points, bands at 2 k-points): 33 s on 16 vCPUs (AMD EPYC).", "r²SCAN+rVV10 single point with independent-particle optics, 2 runs (18 atoms, 32 k-points): 40 s (1 k-point for the optics, 60 empty bands) and 13 min (115 empty bands) on 4 vCPUs (AMD EPYC).", "Together these used 62 vCPU-minutes."]}}